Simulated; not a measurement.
{"formula": "ZrAg5", "space_group": "C2/m", "property": "electric field gradients and quadrupole couplings", "method": {"name": "r²SCAN", "program": "dft", "known_error": "In our tests on 74 crystals, 83 quadrupole couplings of various elements lay typically 10% from the measured ones, and within 25% four times in five, though small ones can be far off."}, "notes": ["The gradients are for atoms at rest. Vzz is the tensor's principal value of largest size. A coupling is the size of eQVzz/h, for the isotope's tabulated quadrupole moment Q (Stone, IAEA, INDC(NDS)-0833, 2021). A site's number counts its element's sites in the structure's order."], "caution": "Some of these results are doubtful; see the notes after them.", "structure": {"cell": {"a": 9.819, "b": 2.928, "c": 8.345, "beta": 115.56}, "sites": [["Zr", "2a", 0, 0, 0], ["Ag", "2c", 0, 0, 0.5], ["Ag", "4i", 0.3302, 0, 0.1724], ["Ag", "4i", 0.334, 0, 0.6606]], "relaxed_in": "r²SCAN", "starting_structure": "a calculated one from the Alexandria database"}, "values": {"sites": {"Zr": {"Vzz_1e21_V_per_m2": 3.0, "asymmetry": 0.91, "Vzz_axis": "along b (towards a neighbouring Zr)", "isotope": "91Zr", "quadrupole_coupling_size_MHz": 12.7, "highest_NQR_line_MHz": 3.42}, "Ag1": {"Vzz_1e21_V_per_m2": -1.12, "asymmetry": 0.93}, "Ag2": {"Vzz_1e21_V_per_m2": 3.38, "asymmetry": 0.13}, "Ag3": {"Vzz_1e21_V_per_m2": 3.55, "asymmetry": 0.61}}}, "ground_state": {"method": "r²SCAN", "program": "dft", "energy_above_hull_meV_per_atom": 57, "magnetic_order": "none"}, "notes_on_the_results": {"notes": ["At Ag1, Ag2 and Ag3, a coarser mesh of k-points may change the gradient by up to a quarter, or by 0.04 × 10²¹ V/m² where it is small.", "Where the asymmetry is near 1, Vzz's sign and axis say little.", "The remaining notes are on the crystal's structure and ground state.", "Another structure of this formula, one from Alexandria in space group P4/mmm, lies 9 meV per atom below the crystal."]}, "run_times": {"this_property": ["r²SCAN single point with electric field gradients, 2 runs (6 atoms): 19 s (2,100 k-points) and 43 s (3,780 k-points) on 16 vCPUs (Intel Xeon)."]}}